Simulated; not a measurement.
{"formula": "Cu5Ga4", "space_group": "P-1", "property": "optical response and colour of a metal", "method": {"name": "r²SCAN", "program": "dft", "known_error": "In our tests on 21 metals, its reflectance near 633 nm missed the measured one by 4 percentage points in the median, but by 19 to 28 in copper, TiN and AuAl₂, and in an earlier test by 38 in VN."}, "notes": ["The spectrum is that of independent particles, without local fields or spin–orbit coupling. The free electrons' damping isn't calculated, but taken as 0.1 eV. The transitions between bands are smeared by 0.1 eV, and their lifetimes, which would smooth peaks and dips, are left out.", "A reflectance is a flat surface's at normal incidence, and the colour is that of its mirror reflection in daylight. They and ε are means over polarisations. The film is free-standing and has that mean ε, and the sunlight is AM1.5G. The sphere is far smaller than the wavelength, and a value for a range is a mean over photon energy.", "r²SCAN puts the filled d bands of Cu too high, so any transitions from them begin too low, in a true metal by some tenths of an eV.", "The lowest plasmon is taken as the first energy at which ε₁ rises through zero with an ε₂ under 2, or under 5 if that zero is sharp. The strongest peak of energy loss can lie far higher. Over 8 eV ε₁ often grazes zero, so the plasmon can be many eV wide, and another zero could have counted. Its energy hasn't been tested against measurement.", "The remaining notes are on the crystal's structure and ground state.", "The crystal's structure is within 0.1 Å of space group C2/m."], "structure": {"cell": {"a": 3.678, "b": 4.737, "c": 7.796, "alpha": 96.85, "beta": 103.2, "gamma": 113.6}, "sites": [["Cu", "1a", 0, 0, 0], ["Cu", "2i", 0.1136, 0.78, 0.448], ["Cu", "2i", 0.2237, 0.5576, 0.8869], ["Ga", "2i", 0.3298, 0.3282, 0.331], ["Ga", "2i", 0.4597, 0.1297, 0.7864]], "relaxed_in": "r²SCAN", "starting_structure": "a calculated one from the Alexandria database"}, "values": {"unscreened_plasma_energy_of_free_electrons_eV": 7.85, "least_unscreened_plasma_energy_over_polarisations_eV": 6.59, "polarisation_of_plasmon_and_onset": "in the direction in which the crystal conducts best", "lowest_plasmon_eV": 15.4, "interband_onset_eV": null, "reflectance_percent": {"450 nm": 70, "550 nm": 74, "633 nm": 76, "650 nm": 77}, "permittivity_at_633_nm": {"ε1": -19, "ε2": 16}, "interband_ε2": {"0.5 eV": 113, "0.75 eV": 68, "1 eV": 43, "1.25 eV": 27, "1.5 eV": 19, "2 eV": 15, "3 eV": 8.9, "5 eV": 8.5}, "plasmonic_quality_−ε1/ε2_at_633_nm": 1.2, "colour_CIELAB": {"L*": 89, "a*": 0, "b*": 4, "C*": 4}, "sunlight_absorbed_by_an_opaque_piece_percent": 21, "daylight_through_a_10_nm_film_percent": 23, "width_of_hyperbolic_range_eV": 0.0, "absorption_of_a_small_sphere_in_water_um2_per_um3": {"400 to 700 nm": 14, "700 to 1350 nm": 2.1}, "mean_interband_ε2_from_800_to_2500_nm": 48}, "ground_state": {"method": "r²SCAN", "program": "dft", "energy_above_hull_meV_per_atom": 96, "magnetic_order": "none"}, "notes_on_the_results": {"notes": ["The free electrons' plasma energy is 7.85 eV (8.6 at 28° from b, 8.2 at 42° from a and 6.6 at 43° from c). The plasmon is given for light polarised in the direction in which the crystal conducts best. With the transitions between bands, the lowest plasmon lies at 15.40 eV, where that polarisation's ε₁ rises through zero and ε₂, with the free electrons' part, is 0.65.", "For light polarised in the direction in which the crystal conducts best, the ε₂ of the transitions between bands is already over 1 at 0.3 eV, the lowest energy that is looked at, so no onset is given. A clear window, in which it stays under 1 just above the plasmon, is looked for only where the plasmon lies under 5 eV.", "At 633 nm, by axis, ε is −26 + 12i at 26° from b, −21 + 17i at 12° from a and −9.6 + 20i at 39° from c. Depending on the polarisation, the reflectance runs from 64 to 85%, a contrast of 21 points.", "The absorption of a small sphere of it in water has no strong, clear peak between 0.5 and 5 eV, but rises to 61 μm² per μm³ by 5 eV. The sphere's plasmon needs ε₁ near −3.5 and a small ε₂."]}, "run_times": {"this_property": ["r²SCAN single point with independent-particle optics (9 atoms, 540 k-points, 113 bands, k·p interpolation between the k-points): 65 s on 16 vCPUs (AMD EPYC)."]}}